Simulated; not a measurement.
{"formula": "Sr5PbS6", "space_group": "C2/m", "property": "relaxed structure and formation energy", "method": {"name": "r²SCAN+rVV10", "program": "dft"}, "notes": ["A learned potential took the relaxation's first steps, and DFT finished it. No distortion of lower symmetry was looked for, except any that an order of spins or orbitals brings, so the crystal may be unstable against one.", "The values with spin–orbit coupling rest on a further run, with no atom moved. All the others leave it out. In our tests on four compounds of Pb, formation energies lay 0.12 eV per atom below measured enthalpies on average without the coupling, and 0.03 below with it.", "The hull is built from a list of measured and predicted phases of these elements, in the same method. Most of those were relaxed by a learned potential and then loosely by DFT, which in a few left the potential's cell as it was.", "Without spin–orbit coupling, which lowers free atoms of Tl, Pb, Bi and Po, the cohesive energy is too high.", "A label such as Sr1 counts that element's sites, in the structure's order.", "The formation energy is relative to fcc Sr (ferromagnetic in r²SCAN+rVV10, unlike the real metal; the moments lower that metal by about 8 meV per Sr atom), fcc Pb and orthorhombic S₈.", "Our list of phases has no other structure of this formula, so none was compared.", "The gap in r²SCAN+rVV10 is typically 20 to 30% too narrow, by our tests."], "structure": {"cell": {"a": 7.358, "b": 12.744, "c": 7.356, "beta": 109.47}, "sites": [["Sr", "2a", 0, 0, 0], ["Sr", "4g", 0, 0.3347, 0], ["Sr", "4h", 0, 0.167, 0.5], ["Pb", "2d", 0, 0.5, 0.5], ["S", "4i", 0.2487, 0, 0.7505], ["S", "8j", 0.249, 0.1673, 0.2491]], "relaxed_in": "r²SCAN+rVV10", "before_relaxation": {"source": "a calculated one from the Alexandria database", "space_group": "C2/m", "cell": {"a": 7.418, "b": 12.849, "c": 7.415, "beta": 109.47}, "sites": [["Sr", "2a", 0, 0, 0], ["Sr", "4g", 0, 0.3349, 0], ["Sr", "4h", 0, 0.1671, 0.5], ["Pb", "2d", 0, 0.5, 0.5], ["S", "4i", 0.2484, 0, 0.7507], ["S", "8j", 0.2487, 0.1675, 0.2488]]}}, "values": {"formation_energy_eV_per_atom": -2.185, "energy_above_hull_meV_per_atom": 6, "cohesive_energy_eV_per_atom": 4.79, "band_gap_eV": 2.89, "gap_is_direct": false, "least_direct_gap_eV": 3.14, "density_g_per_cm3": 4.28, "volume_Å3_per_atom": 27.1, "magnetic_order": "none", "formation_energy_with_spin_orbit_eV_per_atom": -2.163, "band_gap_with_spin_orbit_eV": 2.87, "least_direct_gap_with_spin_orbit_eV": 3.13, "dimensions_of_bonding": 3, "is_polar": false, "nearest_neighbours_Å": {"Sr–S": 2.99, "Pb–S": 3.01}, "neighbours": {"Sr1": "6 S (2 at 2.99 and 4 at 3.00 Å) [SrS₆ octahedron]", "Sr2": "6 S (2 at 2.99, 2 at 3.00 and 2 at 3.01 Å) [SrS₆ octahedron]", "Sr3": "6 S at 3.00 Å [SrS₆ octahedron]", "Pb": "6 S (2 at 3.01 and 4 at 3.02 Å) [PbS₆ octahedron]", "S1": "5 Sr (3 at 2.99 and 2 at 3.00 Å) and 1 Pb at 3.01 Å", "S2": "5 Sr (4 at 3.00 and 1 at 3.01 Å) and 1 Pb at 3.02 Å"}, "lowest_mixture_of_other_formulas": [{"formula": "Sr3PbS4", "space_group": "Pm-3m", "share_of_atoms": 0.667, "formation_energy_eV_per_atom": -2.042, "structure_is_from": "our own calculations"}, {"formula": "SrS", "space_group": "Fm-3m", "share_of_atoms": 0.333, "formation_energy_eV_per_atom": -2.489, "structure_is_from": "the Materials Project"}], "energy_above_that_mixture_meV_per_atom": 6}, "notes_on_the_results": {"notes": ["Through their 6 S, Sr1 and Sr2 each share edges with 10 Sr and 2 Pb, and corners with 4 Sr (Sr–S–Sr 179 to 180°) and 2 Pb. Through its 6 S, Sr3 shares edges with 9 Sr and 3 Pb, and corners with 6 Sr (Sr–S–Sr 179 to 180°). Through its 6 S, Pb shares edges with 12 Sr, and corners with 6 Sr.", "The relaxed crystal is itself among the listed phases, one from Alexandria.", "No moments survive from a start with parallel spins.", "The band gap is indirect, from the zone-boundary point k = (0, 0, 0.5) to the zone-boundary point k = (0, 1, 0). The least direct gap lies at the zone-boundary point k = (0, 1, 0). Here k is in the reciprocal axes of the conventional cell."], "on_the_method": {"known_error": "On compounds with a large volume per atom in our tests, it missed measured formation enthalpies by 0.06 eV per atom and volumes by 1.7% on average. Its competing phases and elements may have used any of our builds. Put on one zero, their energies agreed within 0.13 meV per atom in nine of ten, but about one magnetic run in fifty ended in another state."}}, "run_times": {"relaxation_and_ground_state": ["The learned potential PET-MAD, first guess at the structure, which DFT may not use (12 atoms): 10 s on 4 vCPUs (Intel Xeon).", "r²SCAN+rVV10 single point, 2 runs (12 atoms, 3×3×3 k-mesh): 10 s and 24 s (spin-polarised) on 4 vCPUs (Intel Xeon).", "r²SCAN+rVV10 relaxation, 2 runs (12 atoms): 7 s (3×3×3 k-mesh, 5 steps) and 7 s (5×5×5 k-mesh, 2 steps) on 16 vCPUs (AMD EPYC).", "r²SCAN+rVV10 single point with band energies, 2 runs (12 atoms, 3×3×3 k-mesh): 5 s (bands at 64 k-points) and 8 s (bands at 85 k-points) on 16 vCPUs (AMD EPYC).", "r²SCAN+rVV10 single point with band energies (12 atoms, 3×3×3 k-mesh, bands at 15 k-points): 18 s on 4 vCPUs (Intel Xeon).", "r²SCAN+rVV10+SOC single point with band energies (12 atoms, 3×3×3 k-mesh, bands at 11 k-points): 12 s on 16 vCPUs (AMD EPYC).", "Together these used 15 vCPU-minutes."]}}